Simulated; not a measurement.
{"formula": "YNiGa2", "space_group": "Cmcm", "property": "electron–phonon coupling and superconductivity", "method": {"name": "Harmonic phonons and their coupling to the electrons by linear response in r²SCAN, without spin–orbit coupling, and then the isotropic Eliashberg equations, with an assumed μ* of 0.13, the conventional value (arXiv:cond-mat/9604124), which we take at the phonons' root mean square energy", "program": "dft", "known_error": "In our tests on 39 superconductors it gave 0.3 to 5.5 times the measured transition temperature, and typically 1.3 times, on 20 its λ was typically 1.5 times the value inferred from experiment, and a few metals that hardly superconduct, or don't, got transitions of up to 12 K."}, "notes": ["The mesh of phonons stands for a supercell 12 Å wide. The electrons' smearing of 0.4 eV, with which the phonons were calculated, can hide a weak charge-density wave. For the sums over the Fermi surface, the phonons and their coupling were interpolated onto a much denser mesh.", "With an eighth of the points on the mesh for the Fermi surface, λ comes out within 1%. The full mesh's density of states is within 3% of the converged one. The phonons' own mesh wasn't refined. At q = (0, 0, 0.5), q = (0, 1, 0.5) and q = (0.5, 0.5, 0) in the reciprocal axes of the cell that is given, where a distortion would double the primitive cell, the phonons are merely interpolated, so an instability there could be missed.", "A transition temperature of zero means that none was found down to 0.1 K.", "The remaining notes are on the crystal's structure and ground state.", "A real form can lie above another if it is made at high pressure or temperature. DFT can also misrank two forms, as r²SCAN puts rutile above anatase, and hcp Co above bcc."], "values": {"electron_phonon_coupling_lambda": 0.29, "lambda_by_the_element_that_moves": {"Y": 0.08, "Ni": 0.06, "Ga": 0.15}, "three_lowest_branches_share_of_lambda_percent": 28, "most_strongly_coupled_share_of_the_zone_that_gives_half_of_lambda_percent": 43, "superconducting_temperature_K": 0.0, "superconducting_temperature_at_other_mu_star_K": {"0.10": 0, "0.16": 0}, "superconducting_temperature_anisotropic_K": 0.0, "sommerfeld_coefficient_with_phonon_enhancement_mJ_per_K2_per_mol_of_formula_units": 4.1, "states_of_both_spins_at_fermi_level_per_eV_per_atom": 0.34, "plasma_energy_eV": 4.0, "root_mean_square_fermi_speed_1e6_m_per_s": 0.55, "coupling_weighted_logarithmic_mean_phonon_energy_meV": 15, "coupling_weighted_root_mean_square_phonon_energy_meV": 17, "lambda_times_mean_square_phonon_energy_meV2": 87, "phonon_energy_below_which_half_of_lambda_lies_meV": 15, "highest_phonon_energy_meV": 31}, "structure": {"cell": {"a": 4.063, "b": 10.183, "c": 6.628}, "sites": [["Y", "4c", 0, 0.0684, 0.25], ["Ni", "4c", 0, 0.7879, 0.25], ["Ga", "8f", 0, 0.3504, 0.0551]], "relaxed_in": "r²SCAN", "starting_structure": "a measured one from the Crystallography Open Database"}, "ground_state": {"method": "r²SCAN", "program": "dft", "energy_above_hull_meV_per_atom": 14, "magnetic_order": "none"}, "notes_on_the_results": {"notes": ["The remaining notes are on the crystal's structure and ground state.", "The crystal lies 14 meV per atom above another structure of this formula, one built by analogy with a form of SmNiGa₂, in space group Cmmm."]}, "run_times": {"this_property": ["r²SCAN single point, 2 runs (8 atoms): 7 s (72 k-points) and 23 s (640 k-points) on 4 vCPUs (AMD EPYC).", "r²SCAN relaxation (8 atoms, 300 k-points, 5 steps): 7 s on 16 vCPUs (AMD EPYC).", "r²SCAN DFPT electron–phonon coupling with its ground state, Boltzmann resistivity and Eliashberg equations (8 atoms, 324 k-points, 12-point q-mesh, 6,144-point fine k- and q-mesh): 50 min on 60 vCPUs (Intel Xeon).", "Together these used 50 vCPU-hours."]}}